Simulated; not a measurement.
{"formula": "KO4H4F", "space_group": "Pbca", "property": "band gap", "method": {"name": "HSE06, without phonons or spin–orbit coupling, but for the values that name the coupling", "program": "dft"}, "values": {"band_gap_eV": 6.97, "gap_type": "direct", "valence_top_at": "Γ", "conduction_bottom_at": "Γ", "least_direct_gap_eV": 6.97, "band_gap_with_spin_orbit_eV": 6.97}, "structure": {"cell": {"a": 5.972, "b": 12.101, "c": 11.103}, "sites": [["K", "8c", 0.1924, 0.13, 0.0545], ["O", "8c", 0.114, 0.66, 0.6386], ["O", "8c", 0.1267, 0.1163, 0.3297], ["O", "8c", 0.2097, 0.0779, 0.6451], ["O", "8c", 0.2316, 0.5249, 0.367], ["H", "8c", 0.0749, 0.1257, 0.6352], ["H", "8c", 0.1058, 0.685, 0.7242], ["H", "8c", 0.2087, 0.0133, 0.7897], ["H", "8c", 0.2301, 0.1797, 0.3423], ["F", "8c", 0.1031, 0.7199, 0.8605]], "relaxed_in": "r²SCAN", "starting_structure": "a calculated one from the Materials Project"}, "ground_state": {"method": "r²SCAN", "program": "dft", "energy_above_hull_meV_per_atom": 192, "band_gap_eV": 5.24, "magnetic_order": "none"}, "notes_on_the_results": {"notes": ["Spin–orbit coupling doesn't change the gap in r²SCAN on this structure, and so is taken not to change HSE06's.", "The remaining notes are on the crystal's structure and ground state.", "Another structure of this formula, one from the Materials Project in space group Pbca too but with its atoms arranged differently, lies 161 meV per atom below the crystal."], "on_the_method": {"known_error": "In our tests on 19 crystals other than halides to which it gave over 6 eV, HSE06 missed the measured gap, mostly an edge of absorption, by 0.65 eV on average, and was usually too narrow."}}, "run_times": {"this_property": ["HSE06 single point with band energies (80 atoms, 8 k-points, bands at 4 k-points): 24 s on 32 vCPUs (AMD EPYC).", "r²SCAN+SOC single point with band energies (80 atoms, 12 k-points, with a search for the band edges over many further k-points): 53 s on 16 vCPUs (AMD EPYC).", "Together these used 27 vCPU-minutes.", "Of these, the runs added for a study of the band edges with spin–orbit coupling (methods run: r²SCAN+SOC) used 14 vCPU-minutes.", "A calculation may also rest on runs that weren't added for it."]}}